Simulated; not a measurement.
{"formula": "CaNi2O(PO4)2", "space_group": "Pnma", "property": "orbital make-up of the electronic states", "method": {"name": "r²SCAN+U (U = 2.4 eV on Ni), with Löwdin's projections of the states", "program": "our DFT code", "known_error": "In our tests on eleven compounds of Cr to Ni, VASP's U, which acts on other orbitals than our DFT code's, gave the d states 1 to 9 points more of the valence edge, in one made the lowest empty state another band's, and moved the d states' centre up by up to 0.4 eV and the anion's p down by up to 0.6 in the five where those were compared, while another choice of orbitals often changes a share by 10 to 60% of itself."}, "notes": ["Our DFT code projects the states on free atoms' orbitals, made orthogonal by Löwdin's method, and our own script averages over energy, so counts and shares are approximate.", "A shell's centre is the mean energy of the middle 80% of its filled states, over all its element's atoms, and its marks are the means around their 10% and 90% points. Its count includes its share of the bonds, so a formally empty shell has one too.", "What a shell has below the lowest energy that is counted, as in the 2s bands of N, O and F, is left out, so its count can be short.", "Energies are from the Fermi level, and states are counted down to −12 eV. A shell may have gaps between its marks, so its centre is a mean and needn't be a level. Weight in a distant band can pull a mark far out, and the centre too.", "The U lowers the filled states of the shell that it acts on and raises the empty ones, so these figures depend on its size.", "Densities of states are of both spins, and are converged to about 5%, except beside narrow peaks and in dips. Those at the Fermi level are averaged over about 0.1 eV, so beside a steep edge they take in its tail.", "The rest of the states lies in shells that aren't named, such as most elements' outer s, or in no orbital, as between the atoms. Most metals' empty p shells aren't projected on, so their neighbours' counts and shares take in part of that weight.", "The empty d shell of Ca is projected on for the shares, and not for the counts.", "The d shell of Ca is wide enough to take in part of the neighbours' states, so its weight at the Fermi level can be too high.", "The remaining notes are on the crystal's structure and ground state.", "r²SCAN+U can choose the wrong magnetic order, or give one to a crystal that really has none."], "caution": "The crystal's structure or ground state is in some doubt; see the notes after the results.", "values": {"filled_shells": {"Ni 3d": {"electrons_per_atom": 8.0, "centre_eV": -3.31, "lower_mark_eV": -5.7, "upper_mark_eV": -1.3}, "P 3p": {"electrons_per_atom": 1.0, "centre_eV": -5.49, "lower_mark_eV": -6.8, "upper_mark_eV": -2.7}, "O 2p": {"electrons_per_atom": 5.0, "centre_eV": -3.29, "lower_mark_eV": -6.7, "upper_mark_eV": -0.8}}, "states_at_the_fermi_level_per_eV_per_atom": 0.12, "mean_states_per_eV_per_atom_in_ranges_from_the_fermi_level": {"−1.5 to 0 eV": 0.57, "−0.3 to 0 eV": 0.2, "0 to 0.3 eV": 0.11, "0 to 1.5 eV": 0.095}, "shares_at_the_fermi_level_percent": {"O 2p": 72, "Ni 3d": 23, "Ca 3d": 1, "the rest": 3}, "states_at_the_fermi_level_per_eV_per_atom_of_its_element": {"Ca 3d": 0.013, "Ni 3d": 0.19, "P 3p": 0.003, "O 2p": 0.13}}, "structure": {"cell": {"a": 13.634, "b": 6.451, "c": 7.208}, "sites": [["Ca", "4c", 0.2109, 0.25, 0.1185], ["Ni", "4a", 0, 0, 0], ["Ni", "4c", 0.1181, 0.25, 0.6565], ["P", "4c", 0.303, 0.25, 0.5947], ["P", "4c", 0.4382, 0.25, 0.1337], ["O", "4c", -0.0058, 0.25, 0.548], ["O", "4c", 0.0548, 0.25, 0.8819], ["O", "4c", 0.2176, 0.25, 0.452], ["O", "4c", 0.2435, 0.25, 0.779], ["O", "4c", 0.5068, 0.25, 0.304], ["O", "8d", 0.1339, 0.557, 0.0804], ["O", "8d", 0.1333, 0.5643, 0.6445]], "relaxed_in": "r²SCAN+U (U = 2.4 eV on Ni)", "starting_structure": "a calculated one from the Materials Project"}, "ground_state": {"method": "r²SCAN+U", "program": "our DFT code", "energy_above_hull_meV_per_atom": 85, "magnetic_order": "ferromagnetic", "kind_of_order_is_decided_in_this_method": false}, "notes_on_the_results": {"notes": ["Within 1.5 eV of the Fermi level the density of states, per eV and atom and averaged over about 0.1 eV, is highest (0.96) at −0.85 eV. It stays above half of that from −1.08 to −0.38 eV. Within 1.5 eV of the Fermi level it is lowest (0.000) at the upper end of that range.", "The remaining notes are on the crystal's structure and ground state.", "The magnetic order is undecided, since the lowest states are too close to rank with confidence.", "The electrons with a U may settle in several states, and this is the lowest that a search found in this cell.", "The ground state's Fermi level lies about 1.2 eV below a gap of about 1.2 eV, with 8 holes between them for every 56 atoms.", "The crystal comes out as a metal with its U, which suits insulators: a U favours moments, and an order of charges or orbitals that would open a gap can be missed."]}, "run_times": {"this_property": ["Our DFT code, r²SCAN+U single point with density of states, 2 runs (56 atoms, 90 k-points, 450-point k-mesh for the density of states, spin-polarised): 12 to 17 min each on 16 vCPUs (Intel Xeon).", "Of these, the runs added for the analysis of the shells (methods run: r²SCAN+U) used 3.3 vCPU-hours.", "Of these, the runs added for the analysis of the Fermi level (methods run: r²SCAN+U) used 4.5 vCPU-hours.", "A calculation may also rest on runs that weren't added for it."]}}